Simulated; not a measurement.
{"formula": "C8H8O3", "space_group": "P-1", "property": "refractive index and optical absorption", "method": {"name": "r²SCAN+rVV10 by independent particles, moved to HSE06's gap, without excitons, local fields, phonons or spin–orbit coupling", "program": "dft", "known_error": "In our tests on three crystals of molecules or rare-gas atoms the refractive index was 6 to 9% too high, partly because their relaxed cells are denser than the measured ones."}, "notes": ["Local fields, which are strong in a molecule or a molecular ion, would lower the index most along its bonds, and can halve the birefringence, though they hardly changed a carbonate's.", "The onsets rest on HSE06's gap, which is too narrow in such crystals, and leave out excitons, which lower a real edge and so take back much of that error, or reverse it. In our two tests, that gap lay 0.3 and 0.4 eV above the measured edge of absorption.", "Coordinates of k are in the reciprocal axes of the conventional cell.", "The remaining notes are on the crystal's structure and ground state.", "In a crystal of molecules, the gap in r²SCAN+rVV10 was typically 35 to 45% narrower than by G₀W₀ in our tests."], "values": {"refractive_index_at_long_wavelengths": 1.79, "electronic_permittivity": 3.2, "refractive_index_at_589_nm": 1.85, "refractive_index_at_589_nm_by_polarisation": {"at 24° from a": 1.51, "at 33° from c": 1.91, "at 48° from b": 2.08}, "birefringence_at_long_wavelengths": 0.489, "birefringence_at_589_nm": 0.568, "abbe_number": 17, "onset_of_direct_absorption_at_1_per_μm_eV": 3.71, "onset_above_band_gap_eV": 0.09, "onset_of_direct_absorption_at_10_per_μm_eV": 3.92, "direct_absorption_at_589_nm_per_μm": 0, "efficiency_of_an_ideal_solar_cell_0.5_μm_thick_by_direct_absorption_percent": 0.5}, "structure": {"cell": {"a": 3.707, "b": 7.051, "c": 12.921, "alpha": 99.71, "beta": 92.8, "gamma": 90.51}, "sites": [["C", "2i", 0.0242, 0.1873, 0.2147], ["C", "2i", 0.0271, 0.9683, 0.3407], ["C", "2i", 0.1333, 0.1727, 0.7344], ["C", "2i", 0.1088, 0.1509, 0.3174], ["C", "2i", 0.1384, 0.957, 0.8605], ["C", "2i", 0.2155, 0.1374, 0.8367], ["C", "2i", 0.2817, 0.299, 0.3958], ["C", "2i", 0.3759, 0.2945, 0.9189], ["H", "2i", 0.0958, 0.9396, 0.4189], ["H", "2i", 0.1948, 0.3129, 0.7151], ["H", "2i", 0.1991, 0.9255, 0.9387], ["H", "2i", 0.2189, 0.4385, 0.2476], ["H", "2i", 0.266, 0.4336, 0.9088], ["H", "2i", 0.3279, 0.2701, 0.9983], ["H", "2i", 0.3324, 0.6944, 0.088], ["H", "2i", 0.464, 0.3669, 0.5386], ["O", "2i", 0.0997, 0.3568, 0.1858], ["O", "2i", 0.3493, 0.2541, 0.4893], ["O", "2i", 0.361, 0.4623, 0.3763]], "relaxed_in": "r²SCAN+rVV10", "starting_structure": "a measured one from the Crystallography Open Database"}, "ground_state": {"method": "r²SCAN+rVV10", "program": "dft", "energy_above_hull_meV_per_atom": 148, "magnetic_order": "none"}, "notes_on_the_results": {"notes": ["Every transition is moved up by 0.74 eV, which makes the least direct gap 3.71 eV, as in HSE06. The band gap in HSE06 is 3.63 eV, and without phonons nothing is absorbed between the two.", "The transition across r²SCAN+rVV10's least direct gap, at the zone-boundary point k = (0, 0.5, 0), is weak: its Kane energy 2|p|²/m is 0.42 eV, as a mean over polarisations. The first transition at that point whose mean Kane energy is 1 eV or more lies 1.04 eV higher.", "Some polarisation reaches 1 per μm at 3.71 eV, and at 4.76 eV all of them do, a spread of 1.04 eV. The first polarisation lies at 24° from c and the last at 38° from a, 61° apart.", "Up to 11 eV, the mean ε₂, smoothed by 0.1 eV, has 6 peaks, of which the lowest in energy and the most prominent are 2.2 at 4.4 eV, 5.5 at 4.9 eV, 3.1 at 5.7 eV and 3.2 at 6.5 eV.", "The remaining notes are on the crystal's structure and ground state.", "Its volume ends 8% smaller than in the measured structure from which it began. The calculation leaves out thermal and zero-point expansion."]}, "run_times": {"this_property": ["HSE06 single point with band energies (38 atoms, 30 k-points, bands at 7 k-points): 39 s on 16 vCPUs (AMD EPYC).", "r²SCAN+rVV10 single point with independent-particle optics (38 atoms, 56 k-points, 28-point k-mesh for the optics, 144 bands, k·p interpolation between the k-points): 23 s on 16 vCPUs (AMD EPYC).", "r²SCAN+rVV10 single point with independent-particle optics (38 atoms, 56 k-points, 1 k-point for the optics, 52 empty bands): 11 s on 16 vCPUs (AMD EPYC).", "Together these used 19 vCPU-minutes."]}}